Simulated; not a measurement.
{"material": "amorphous SiO₂/largely crystalline HfO₂ with an oxide layer of Ac, at 3.6×10¹⁴ cations/cm²", "family": "thinner and thicker dipole layers between amorphous silica and largely crystalline hafnia", "design": {"dopant": "Ac", "codopant": null, "share": 50, "cations": 4}, "added_cations_1e14_per_cm2": {"Ac": 3.63}, "method": "Learned potentials made this structure. NEP89 quenched the two films, and PET-MAD relaxed them, and then, with every mass set to 25 u, melted the middle of the stack at 5000 K, held it at 3200 K for 4.5 ps, cooled it to 1400 K in 9 ps and then to 100 K, and relaxed it. r²SCAN at 500 eV (PAW, Γ point, dipole correction) then relaxed it for up to 12 steps, towards 0.12 eV/Å. Atoms tagged 0 stayed where the potentials put them, and those tagged 2 moved as one body. The undoped stacks' and crystalline oxides' values were calculated beforehand in the DFT code, with the same PAW files. A threshold shift is the vacuum step of a blank, which is the same stack with a layer of HfO₂, less this stack's. The blank's layer has as many cations as this one. What HSE06 adds to the blank is taken from a blank with eight. No cell was tested for whether bonds still join the silica to the hafnia.", "check_against_measurements": "At this dose the method failed its check. With La, Al and Y, mean shifts from the blank were 0.165 V off, where predicting no shift gives 0.166, though the three came out in the measured order. From the stack with no layer, which wasn't the check's zero, they were 0.05 V off. The measured values were interpolated or scaled from other doses, and the other elements and quantities are unchecked at this one. No measured shift was compared for Ac.", "limits": "There is no silicon channel, gate metal or fixed charge, and the layer was put at the interface by hand. The potentials have no explicit long-range electrostatics. PET-MAD's energies favour large dipoles more than r²SCAN's do, so it probably exaggerates differences between layers. The slab's free faces can set its gap. The melt's height is fixed by an assumed volume for each oxide, which the added thickness mostly repeats.", "note": "This is one small glass. Its step scatters from glass to glass by 0.6 to 1.2 V, depending on the layer, so only the mean of many is a prediction. A state's shares are as the DFT code divides it among the atoms, and another division would give other shares.", "zero_of_the_shifts": "The blank only adds HfO₂ to HfO₂, which should shift nothing, yet its vacuum step lies 0.21 ± 0.05 V from that of the stack with no layer, for an unknown cause. So the zero of these shifts is unsure by about that much, and those from the blank were mostly more negative than the measured ones.", "threshold_shift_of_all_cells_V": {"mean": -0.321, "standard_error": 0.074, "cells": 128, "mean_from_the_stack_with_no_layer": -0.108}, "r2SCAN": {"vacuum_step_hafnia_less_silica_eV": -1.665, "slab_gap_eV": 3.621, "highest_filled_state_shares": {"O": 0.94, "Si": 0.02, "Hf": 0.03, "Ac": 0.01}, "lowest_empty_state_shares": {"O": 0.41, "Si": 0.0, "Hf": 0.59, "Ac": 0.01}, "threshold_shift_V": 0.666, "largest_force_left_eV_per_angstrom": 1.395, "dopants": {"Ac": {"effective_coordination_number": 5.85, "oxygen_bond_angstrom": 2.514, "share_of_its_oxygens_on_Si": 0.4, "share_of_its_oxygens_on_Hf": 0.7}}, "Si_O_Si_bridges": 42, "oxygens_on_one_Si": 11, "O_O_bonds": 0}, "structure_from_the_learned_potentials": {"cell_angstrom": [10.5, 10.5, 28.0], "elements": "O O Si O O O O Si Si O O Si O O O Si O O Si Si Si O O Si O O O Si O O Si Si O O O O O Si Si O O O Si Si O O Si O O Si O O O O O O O O O Si O Si Si O O O O Si Si O O Si O Hf O Hf O Hf Hf O O Hf Hf O O O O Hf O O O O O O O Hf O Hf O Hf O Hf O O Hf O O Hf O O O Hf O Hf O O O O O Hf O O O Hf O O O O Hf Hf O Hf Hf Hf O O O Hf O O O O O Hf O Ac Ac O O Ac Ac O O O", "tags": "0111010001010011100100100000110011000100101011101110101000011010111101111122111211212222112221121111121221112222222211111211121212211212222112221111111111", "positions_angstrom": [[2.293, 9.936, 7.139], [7.986, 0.622, 9.727], [3.917, 7.472, 11.506], [2.59, 7.825, 10.634], [10.026, 10.475, 7.345], [8.813, 7.361, 12.689], [7.614, 9.796, 6.036], [3.198, 8.731, 6.545], [0.568, 2.601, 8.612], [5.904, 0.352, 13.111], [9.346, 1.275, 5.248], [5.716, 9.934, 11.846], [1.461, 1.271, 8.62], [9.196, 4.045, 5.379], [5.848, 2.785, 15.036], [6.255, 6.146, 9.782], [5.458, 3.198, 12.416], [6.15, 9.936, 8.191], [1.002, 10.329, 8.039], [6.82, 3.849, 11.86], [3.392, 6.002, 7.421], [3.493, 7.612, 7.698], [7.542, 4.458, 13.211], [0.441, 7.893, 5.745], [5.853, 1.203, 6.23], [0.282, 7.858, 7.386], [1.754, 5.787, 7.488], [6.083, 5.442, 6.687], [7.572, 6.984, 10.275], [5.43, 0.333, 10.536], [0.398, 6.431, 8.197], [9.341, 2.633, 6.168], [6.444, 4.709, 10.528], [3.169, 4.509, 11.158], [2.081, 8.043, 5.473], [0.166, 2.857, 7.07], [4.703, 9.292, 6.063], [2.926, 4.331, 9.673], [6.062, 10.117, 6.575], [10.09, 9.16, 5.164], [8.865, 1.858, 13.998], [6.029, 2.026, 8.69], [9.825, 0.831, 13.196], [9.2, 10.286, 5.939], [0.858, 9.435, 9.433], [1.528, 3.769, 9.17], [9.889, 8.426, 13.215], [9.614, 5.577, 7.601], [9.82, 1.064, 11.61], [4.7, 3.06, 13.826], [9.759, 2.588, 9.531], [6.267, 6.156, 8.13], [3.499, 6.725, 12.871], [4.55, 5.86, 6.22], [4.49, 8.914, 12.014], [10.116, 6.56, 5.233], [7.469, 5.895, 5.914], [5.995, 3.833, 6.691], [8.076, 2.392, 7.148], [6.416, 0.577, 9.315], [7.131, 9.146, 11.618], [9.087, 5.544, 6.024], [8.823, 1.746, 10.532], [3.85, 4.76, 8.391], [0.465, 8.493, 11.979], [10.244, 4.523, 14.641], [4.882, 6.837, 10.321], [1.056, 8.202, 10.461], [6.465, 2.39, 7.173], [7.816, 2.704, 11.31], [0.413, 6.821, 9.759], [7.466, 7.572, 11.789], [3.993, 4.422, 14.309], [6.227, 3.35, 16.974], [4.777, 0.456, 20.827], [8.269, 1.718, 22.406], [6.346, 6.784, 18.448], [1.348, 5.998, 18.672], [2.176, 3.166, 17.639], [6.515, 2.869, 22.835], [0.993, 7.651, 17.605], [2.435, 0.878, 14.82], [10.015, 4.303, 21.304], [3.248, 6.976, 18.515], [4.776, 5.705, 20.821], [10.022, 0.427, 22.78], [1.266, 0.461, 20.822], [4.771, 6.965, 22.403], [1.183, 10.035, 16.796], [7.586, 4.93, 16.518], [10.025, 8.118, 22.833], [8.272, 8.434, 21.02], [4.774, 8.432, 21.014], [4.887, 9.097, 17.576], [4.533, 4.408, 17.165], [4.77, 1.718, 22.406], [6.619, 4.243, 19.01], [4.656, 5.654, 18.721], [0.546, 2.146, 18.295], [8.155, 5.61, 18.408], [3.19, 1.565, 18.407], [1.267, 1.718, 22.405], [3.504, 9.931, 15.582], [1.266, 3.185, 21.013], [1.268, 6.968, 22.4], [3.683, 1.83, 13.704], [6.609, 8.416, 15.658], [8.56, 3.743, 14.796], [6.526, 0.427, 22.778], [4.769, 3.179, 21.011], [3.018, 5.676, 22.765], [10.022, 9.555, 21.306], [8.265, 5.711, 20.822], [3.018, 4.298, 21.301], [8.266, 3.184, 21.015], [1.261, 5.709, 20.82], [1.485, 4.963, 17.029], [2.884, 4.486, 19.222], [6.647, 9.868, 19.183], [10.092, 8.682, 16.637], [3.21, 7.098, 15.7], [3.019, 8.116, 22.831], [2.129, 2.5, 15.841], [4.751, 0.243, 18.722], [9.971, 4.964, 19.032], [6.52, 5.676, 22.779], [8.485, 9.926, 16.909], [6.519, 8.117, 22.836], [2.971, 8.54, 16.96], [6.525, 9.551, 21.309], [8.277, 0.46, 20.824], [1.344, 0.344, 18.707], [6.917, 8.529, 17.586], [6.518, 4.302, 21.305], [8.751, 7.395, 17.627], [10.017, 2.869, 22.833], [3.019, 0.426, 22.773], [8.271, 6.965, 22.407], [3.018, 2.867, 22.831], [2.947, 9.643, 19.146], [10.117, 9.912, 19.126], [1.271, 8.435, 21.009], [10.016, 5.677, 22.775], [3.022, 9.551, 21.306], [0.811, 0.671, 13.745], [5.362, 6.532, 14.572], [6.934, 0.356, 15.03], [5.974, 1.512, 17.728], [6.3, 6.867, 12.594], [1.874, 5.514, 14.39], [8.552, 1.285, 18.541], [9.125, 9.86, 13.518], [8.113, 2.473, 16.47], [10.451, 8.024, 14.716]]}, "structure_after_r2SCAN": {"cell_angstrom": [10.5, 10.5, 28.0], "elements": "O O Si O O O O Si Si O O Si O O O Si O O Si Si Si O O Si O O O Si O O Si Si O O O O O Si Si O O O Si Si O O Si O O Si O O O O O O O O O Si O Si Si O O O O Si Si O O Si O Hf O Hf O Hf Hf O O Hf Hf O O O O Hf O O O O O O O Hf O Hf O Hf O Hf O O Hf O O Hf O O O Hf O Hf O O O O O Hf O O O Hf O O O O Hf Hf O Hf Hf Hf O O O Hf O O O O O Hf O Ac Ac O O Ac Ac O O O", "tags": "0111010001010011100100100000110011000100101011101110101000011010111101111122111211212222112221121111121221112222222211111211121212211212222112221111111111", "positions_angstrom": [[2.293, 9.936, 7.139], [8.018, 0.565, 9.667], [3.941, 7.331, 11.346], [2.584, 7.513, 10.445], [10.026, 10.475, 7.345], [8.808, 7.43, 12.542], [7.614, 9.796, 6.036], [3.198, 8.731, 6.545], [0.568, 2.601, 8.612], [5.221, 0.112, 13.35], [9.346, 1.275, 5.248], [5.504, 9.967, 11.887], [1.461, 1.271, 8.62], [9.196, 4.045, 5.379], [5.947, 2.508, 14.694], [6.376, 6.229, 9.75], [5.639, 3.253, 12.104], [6.15, 9.936, 8.191], [1.002, 10.329, 8.039], [7.068, 3.878, 11.728], [3.392, 6.002, 7.421], [3.493, 7.612, 7.698], [7.691, 4.476, 13.118], [0.441, 7.893, 5.745], [5.853, 1.203, 6.23], [0.282, 7.858, 7.386], [1.754, 5.787, 7.488], [6.083, 5.442, 6.687], [7.457, 7.409, 10.161], [5.529, 0.482, 10.624], [0.398, 6.431, 8.197], [9.341, 2.633, 6.168], [6.93, 4.839, 10.424], [3.107, 4.51, 11.178], [2.081, 8.043, 5.473], [0.166, 2.857, 7.07], [4.703, 9.292, 6.063], [2.922, 4.341, 9.678], [6.062, 10.117, 6.575], [10.09, 9.16, 5.164], [9.17, 1.78, 13.729], [6.029, 2.026, 8.69], [10.131, 0.726, 12.986], [9.2, 10.286, 5.939], [0.933, 9.39, 9.415], [1.538, 3.759, 9.168], [10.029, 8.293, 13.131], [9.614, 5.577, 7.601], [9.994, 0.898, 11.395], [4.851, 3.005, 13.488], [9.741, 2.599, 9.479], [6.267, 6.156, 8.13], [3.603, 6.736, 12.78], [4.55, 5.86, 6.22], [4.379, 8.882, 11.528], [10.116, 6.56, 5.233], [7.469, 5.895, 5.914], [5.995, 3.833, 6.691], [8.076, 2.392, 7.148], [6.431, 0.585, 9.319], [7.077, 9.378, 11.964], [9.087, 5.544, 6.024], [8.907, 1.653, 10.462], [3.85, 4.76, 8.391], [0.621, 8.364, 11.929], [10.432, 4.366, 14.481], [4.871, 6.584, 10.227], [1.108, 8.104, 10.387], [6.465, 2.39, 7.173], [7.976, 2.605, 11.326], [0.308, 6.792, 9.749], [7.423, 7.778, 11.756], [4.256, 4.352, 14.1], [6.378, 3.046, 16.623], [5.01, 0.118, 20.543], [8.502, 1.38, 22.122], [6.559, 6.501, 18.193], [1.582, 5.632, 18.363], [2.41, 2.802, 17.349], [6.748, 2.531, 22.551], [1.193, 7.268, 17.337], [2.911, 0.607, 14.296], [10.248, 3.966, 21.02], [3.433, 6.658, 18.322], [5.01, 5.368, 20.538], [10.255, 0.089, 22.496], [1.499, 0.123, 20.539], [5.004, 6.627, 22.119], [1.414, 9.674, 16.617], [7.767, 4.682, 16.24], [10.258, 7.781, 22.549], [8.506, 8.096, 20.736], [5.007, 8.095, 20.731], [5.095, 8.789, 17.327], [4.812, 4.249, 16.838], [5.003, 1.38, 22.122], [6.855, 3.908, 18.737], [4.876, 5.384, 18.442], [0.742, 1.809, 17.936], [8.348, 5.307, 18.134], [3.389, 1.272, 18.297], [1.5, 1.38, 22.121], [3.677, 9.6, 15.311], [1.499, 2.847, 20.73], [1.502, 6.631, 22.116], [3.648, 2.02, 13.154], [6.891, 8.236, 15.415], [8.771, 3.603, 14.609], [6.759, 0.09, 22.494], [5.002, 2.842, 20.727], [3.252, 5.338, 22.481], [10.255, 9.218, 21.023], [8.498, 5.373, 20.539], [3.251, 3.961, 21.017], [8.5, 2.846, 20.732], [1.494, 5.371, 20.536], [1.716, 4.576, 16.746], [3.142, 4.119, 18.933], [6.854, 9.601, 18.935], [10.289, 8.443, 16.558], [3.426, 6.772, 15.535], [3.252, 7.778, 22.547], [2.691, 1.976, 15.643], [4.96, -0.058, 18.441], [10.175, 4.629, 18.767], [6.753, 5.338, 22.495], [8.654, 9.702, 16.685], [6.752, 7.78, 22.553], [3.167, 8.243, 16.71], [6.758, 9.213, 21.025], [8.51, 0.122, 20.541], [1.576, 0.038, 18.438], [7.14, 8.278, 17.342], [6.751, 3.965, 21.022], [8.937, 7.122, 17.448], [10.25, 2.532, 22.549], [3.252, 0.089, 22.49], [8.504, 6.628, 22.123], [3.251, 2.53, 22.547], [3.167, 9.32, 18.883], [10.345, 9.554, 18.825], [1.505, 8.098, 20.725], [10.249, 5.339, 22.491], [3.256, 9.214, 21.022], [1.119, 0.565, 13.482], [5.623, 6.327, 14.472], [7.269, 0.116, 14.636], [6.122, 1.225, 17.416], [6.254, 6.938, 12.401], [2.087, 5.326, 14.052], [8.728, 1.049, 18.272], [9.416, 9.798, 13.408], [8.252, 2.205, 16.165], [10.549, 7.81, 14.594]]}, "run_times": ["melt and quench of 2 cells with the learned potential PET-MAD, 64 runs (154 atoms): 1,925 to 4,629 s each on 4 vCPUs (AMD EPYC, Intel Xeon).", "r²SCAN relaxation, 128 runs (154 atoms): 229 to 1,231 s each on 16 vCPUs (AMD EPYC, Intel Xeon).", "HSE06 single point, 4 runs (154 atoms): 626 to 1,275 s each on 16 vCPUs (AMD EPYC)."]}